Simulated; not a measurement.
{"material": "amorphous In₉₂Zn₈ oxide", "nominal_atomic_percent": {"In": 37.4, "O": 59.35, "Zn": 3.25}, "how_its_cells_were_made": "The learned potential PET-MAD-S 1.6 cooled 6 melts of about 102 atoms (starting temperature 3200 to 3500 K) at 75 to 680 K/ps, with its pressure corrected to DFT's, to 45% of their starting temperature, and then to 300 K in a few ps. VASP, in r²SCAN+rVV10 without spin, then relaxed each glass's atoms and volume at 0 K. Springs kept the hot anions from pairing. So fast a quench leaves more disorder than a real glass has, and the composition may really crystallise or unmix.", "cell": "Number 5 of 6. One cell's values scatter about the glass's.", "atoms_in_the_cell": {"In": 38, "O": 60, "Zn": 3}, "structure": {"method": "A learned potential's quench, last relaxed in r²SCAN+rVV10 by our DFT code.", "cubic_cell_side_angstrom": 11.036, "positions_angstrom": {"In": [[10.58, 2.9, 2.02], [2.72, 9.4, 1.58], [0.11, 0.41, 0.1], [5.87, 1.99, 3.01], [2.72, 10.62, 4.84], [5.12, 10.59, 10.95], [2.19, 4.2, 4.36], [5.1, 8.37, 8.42], [5.54, 0.63, 7.03], [3.55, 6.33, 10.54], [10.1, 8.57, 0.76], [8.36, 7.82, 3.24], [10.94, 7.84, 6.39], [1.31, 8.26, 9.54], [6.47, 7.7, 0.71], [0.05, 5.54, 9.04], [3.12, 6.3, 6.81], [2.42, 2.63, 7.23], [2.94, 1.47, 1.98], [4.3, 7.05, 3.32], [8.57, 7.72, 8.8], [5.34, 2.51, 9.92], [1.94, 3.49, 10.3], [7.46, 4.71, 3.58], [1.19, 7.45, 3.62], [10.36, 10.88, 8.09], [5.56, 10.01, 3.51], [5.46, 3.91, 6.04], [6.32, 7.09, 5.73], [10.64, 10.63, 3.86], [4.68, 4.24, 1.53], [2.77, 0.01, 8.91], [8.16, 4.88, 0.45], [8.24, 0.15, 1.11], [9.21, 2.66, 9.44], [8.76, 4.95, 6.49], [10.19, 2.35, 5.57], [8.12, 10.04, 6.14]], "O": [[1.27, 3.95, 8.39], [9.41, 1.83, 0.46], [4.81, 6.33, 1.23], [3.62, 9.06, 3.79], [1.26, 2.19, 0.81], [1.73, 10.97, 2.91], [1.39, 7.02, 7.75], [7.66, 0.31, 7.72], [6.75, 0.78, 10.58], [5.38, 2.56, 7.73], [3.12, 2.02, 9.19], [10.17, 10.52, 1.77], [9.63, 9.03, 7.43], [6.4, 8.98, 10.02], [9.05, 9.34, 4.45], [8.15, 6.39, 4.86], [3.21, 0.62, 6.62], [9.7, 6.32, 7.65], [6.74, 5.27, 7.02], [1.25, 2.69, 5.52], [6.23, 8.06, 3.79], [3.57, 3.33, 3.01], [10.25, 1.6, 3.59], [1.61, 5.69, 10.5], [6.61, 3.69, 1.92], [7.5, 6.33, 1.94], [10.37, 7.43, 2.51], [6.62, 2.92, 4.7], [9.4, 10.23, 10.08], [2.48, 7.4, 2.01], [4.63, 6.21, 8.7], [10.37, 7.48, 9.98], [9.19, 4.41, 2.19], [8.06, 8.96, 1.33], [4.99, 9.23, 1.46], [1.22, 9.93, 8.3], [9.91, 4.4, 10.33], [9.29, 4.03, 4.76], [7.06, 8.27, 7.36], [6.98, 0.31, 2.69], [7.11, 3.71, 9.92], [0.07, 6.35, 5.02], [4.77, 10.54, 8.69], [3.38, 8.35, 9.91], [3.99, 4.17, 10.61], [3.43, 4.26, 6.3], [0.02, 1.4, 9.25], [9.32, 3.13, 7.42], [4.44, 7.85, 6.48], [0.94, 9.2, 4.94], [4.76, 1.95, 0.96], [3.07, 10.99, 0.17], [2.74, 6.27, 4.62], [0.81, 4.38, 2.86], [6.16, 10.5, 5.49], [4.25, 0.71, 3.58], [7.45, 6.47, 10.13], [5.47, 5.5, 4.41], [0.96, 9.42, 0.25], [10.09, 0.33, 6.06]], "Zn": [[6.36, 5.28, 8.94], [7.57, 10.47, 9.38], [10.3, 5.37, 3.54]]}}, "density": {"method": "The volume that VASP's r²SCAN+rVV10 gave after the learned potential's quench.", "known_error": "It was 4% from the measured density (root mean square) in 45 oxide glasses and dense films.", "g_per_cm3": 6.82}, "thermal_conductivity": {"method": "Calculated by the harmonic theory of Allen and Feldman, in r²SCAN+rVV10 without spin, by our plane-wave PAW DFT code. That relaxed the cell's atoms again at its volume, to 0.003 eV/Å, and found its force constants by perturbation theory, at 500 eV and Γ. They were interpolated to 4×4×4 wavevectors, with the long-ranged forces of the Born charges. A mode's diffusivity sums its couplings to the others by the heat flux, and we gave that sum's delta function a Gaussian's standard deviation of 0.97 meV, which is four spacings of the lower half of the modes. The modes have Bose–Einstein statistics, and the structure is frozen at every temperature. Anharmonicity, the long free paths of sound waves, any electrons' heat and a film's interfaces are left out.", "known_error": "It usually reads low, and it failed its check on films. For about 55 bulk oxide glasses at room temperature, it gave a median 0.8 of the measured value, and 0.65 to 1.1 for eight in ten. About a quarter of those were measured as diffusivities, which we multiplied by our own heat capacities. For 19 oxide and nitride films the median was 0.8 too, but that range was 0.5 to 1.6, and it predicted the changes between one laboratory's films no better than assuming none. In–Zn and In–Ga–Zn oxides read 0.45 to 0.75, and no oxide of Hf or Zr could be checked. Other temperatures are nearly unchecked, and the cold values can be much lower still, as Si₃N₄'s was at 100 K.", "at_300_k_w_per_m_k": 0.786, "along_x_y_and_z_at_300_k_w_per_m_k": [0.752, 0.823, 0.784], "by_temperature_w_per_m_k": {"100 K": 0.44, "150 K": 0.579, "200 K": 0.676, "250 K": 0.742, "300 K": 0.786, "400 K": 0.84, "500 K": 0.868, "600 K": 0.885}}, "dielectric_response": {"method": "Perturbation theory in r²SCAN+rVV10 by our DFT code, on a shifted 2×2×2 mesh, with the ions' part from the harmonic modes at Γ. One soft mode can dominate that part in a cell.", "known_error": "These weren't themselves checked against measurements. In 356 oxide cells both constants were a median 2% above those of a method in VASP, whose static constant erred by about 25% against measured oxides. That one was 1.6 to 1.8 times too high for five of nine films with much La or Zr, and only 0.4 to 0.6 of the four highest measured constants, those of Nb₂O₅, SrTa₂O₆, LaLuO₃ and a bismuth borate.", "electronic_dielectric_constant": 4.69, "static_dielectric_constant": 16.9, "mean_born_charges_e": {"In": 3.26, "O": -2.17, "Zn": 2.12}}, "notes_on_the_results": {"remarks": ["4 of the 6 melts showed Bragg peaks at first, and ended amorphous only when cooled again, faster."]}, "run_times": ["r²SCAN+rVV10 relaxation, perturbation theory with a field and Allen–Feldman sums in our DFT code (101 atoms): 758 s on 16 vCPUs (AMD EPYC)."]}